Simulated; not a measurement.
{"material": "amorphous SiO₂/largely crystalline HfO₂ with an oxide layer of 50% Mg and 50% U", "family": "dipole layers between amorphous silica and largely crystalline hafnia", "design": {"dopant": "U", "codopant": "Mg", "share": 50}, "added_cations_1e14_per_cm2": {"Mg": 3.63, "U": 3.63}, "method": "Learned potentials made this structure. NEP89 quenched the two films, and PET-MAD relaxed them, and then, with every mass set to 25 u, melted the middle of the stack at 5000 K, held it at 3200 K for 4.5 ps, cooled it to 1400 K in 9 ps and then to 100 K, and relaxed it. r²SCAN at 500 eV (PAW, Γ point, dipole correction) then relaxed it for up to 12 steps, towards 0.12 eV/Å. Atoms tagged 0 stayed where the potentials put them, and those tagged 2 moved as one body. The undoped stacks' and crystalline oxides' values were calculated beforehand in the DFT code, with the same PAW files. A threshold shift is the vacuum step of a blank, which is the same stack with a layer of HfO₂, less this stack's.", "check_against_measurements": "This method missed its check: for six elements, differences between mean shifts were 0.32 V off, where 0.25 was allowed and predicting no change gives 0.44. That supports a large change's direction, and not its size. The other quantities are unchecked. No measured shift was compared for U.", "limits": "There is no silicon channel, gate metal or fixed charge, and the layer was put at the interface by hand. The potentials have no explicit long-range electrostatics. PET-MAD's energies favour large dipoles more than r²SCAN's do, so it probably exaggerates differences between layers. The slab's free faces can set its gap. The melt's height is fixed by an assumed volume for each oxide, which the added thickness mostly repeats.", "note": "This is one small glass. Its step scatters from glass to glass by 0.6 to 1.2 V, depending on the layer, so only the mean of many is a prediction. A state's shares are as the DFT code divides it among the atoms, and another division would give other shares.", "zero_of_the_shifts": "The blank only adds HfO₂ to HfO₂, which should shift nothing, yet its vacuum step lies 0.26 ± 0.05 V from that of the stack with no layer, for an unknown cause. So the zero of these shifts is unsure by about that much, and those from the blank were mostly more negative than the measured ones.", "threshold_shift_of_all_cells_V": {"mean": -0.366, "standard_error": 0.068, "cells": 126, "mean_from_the_stack_with_no_layer": -0.092}, "r2SCAN": {"vacuum_step_hafnia_less_silica_eV": -0.85, "slab_gap_eV": 1.606, "highest_filled_state_shares": {"O": 0.95, "Si": 0.0, "Hf": 0.05, "U": 0.0, "Mg": 0.0}, "lowest_empty_state_shares": {"O": 0.1, "Si": 0.0, "Hf": 0.0, "U": 0.9, "Mg": 0.0}, "threshold_shift_V": 0.102, "largest_force_left_eV_per_angstrom": 0.069, "dopants": {"Mg": {"effective_coordination_number": 4.54, "oxygen_bond_angstrom": 2.057, "share_of_its_oxygens_on_Si": 0.28, "share_of_its_oxygens_on_Hf": 0.78}, "U": {"effective_coordination_number": 3.67, "oxygen_bond_angstrom": 1.945, "share_of_its_oxygens_on_Si": 0.35, "share_of_its_oxygens_on_Hf": 0.29}}, "Si_O_Si_bridges": 42, "oxygens_on_one_Si": 12, "O_O_bonds": 0}, "structure_from_the_learned_potentials": {"cell_angstrom": [10.5, 10.5, 29.0], "elements": "O Si Si O Si Si O O O O O O O O Si Si O Si O O Si O Si O O O O O O O O O Si Si Si Si O Si O O O O O O O O O Si Si Si O O Si O Si Si Si O O Si O Si O O O O O O O O Si O O O O Hf O Hf Hf O O Hf O O Hf O O O O O O O O O Hf O O O O Hf Hf O Hf Hf Hf O O Hf O Hf O O Hf Hf Hf O Hf O Hf Hf O Hf O O O O O O O O O O O O Hf O O Hf O O Hf Hf O O U Mg O Mg O U O U O O O O Mg O Mg O O U O O O O O O", "tags": "001111010100100111101010100001111000001110011111100001000101111000001001212112212111211222221112121212211222212222211212111111122121111222211212111111111111111111111111", "positions_angstrom": [[3.792, 8.636, 7.594], [7.759, 6.128, 5.861], [9.534, 1.07, 9.33], [2.368, 7.624, 13.981], [10.386, 8.791, 8.785], [1.32, 10.258, 10.773], [2.529, 9.743, 5.665], [3.934, 5.281, 9.794], [0.84, 8.974, 7.468], [9.735, 7.36, 8.729], [9.82, 1.981, 7.996], [0.315, 0.647, 5.976], [9.314, 10.017, 8.809], [5.934, 2.507, 5.57], [5.158, 8.145, 8.335], [6.481, 9.066, 10.583], [9.702, 9.117, 18.076], [3.172, 1.112, 9.047], [5.929, 2.596, 10.037], [5.305, 6.587, 7.953], [10.265, 2.34, 15.622], [7.894, 6.068, 7.472], [4.666, 5.409, 11.247], [7.062, 10.428, 5.524], [6.405, 0.008, 9.83], [6.581, 5.103, 5.412], [7.075, 1.338, 7.722], [5.059, 8.904, 5.287], [7.426, 7.683, 5.452], [0.748, 8.861, 10.18], [1.056, 10.221, 12.417], [5.13, 8.376, 9.938], [7.664, 6.347, 10.878], [0.003, 4.905, 6.0], [1.467, 10.311, 6.749], [2.9, 5.617, 5.794], [6.392, 8.9, 7.592], [5.436, 4.038, 5.878], [4.487, 3.924, 11.911], [4.074, 6.364, 12.42], [9.503, 3.957, 12.442], [0.161, 3.307, 5.846], [8.515, 2.015, 5.674], [6.175, 5.726, 10.864], [8.774, 2.407, 16.233], [8.35, 1.578, 10.285], [3.264, 2.393, 10.099], [0.333, 1.117, 13.044], [6.105, 1.35, 8.979], [7.073, 1.446, 6.104], [10.377, 5.223, 7.598], [4.625, 1.343, 8.302], [3.629, 8.592, 5.958], [8.606, 5.415, 9.901], [6.535, 8.962, 5.953], [9.963, 1.967, 6.376], [4.356, 5.309, 8.217], [6.748, 9.599, 12.083], [9.2, 5.596, 5.278], [4.596, 2.56, 11.025], [2.828, 10.439, 10.162], [3.39, 6.34, 13.92], [0.435, 0.99, 10.184], [1.372, 5.433, 5.326], [4.016, 4.548, 5.207], [2.956, 5.472, 7.419], [5.168, 4.098, 7.493], [2.117, 0.875, 7.823], [9.221, 0.939, 12.667], [3.246, 7.139, 5.386], [9.157, 5.873, 8.451], [7.586, 7.891, 10.335], [4.457, 7.459, 23.793], [8.095, 6.323, 12.414], [0.96, 10.273, 23.748], [6.033, 10.426, 19.612], [4.541, 9.049, 20.183], [0.959, 3.653, 22.258], [4.46, 8.905, 22.271], [0.152, 1.071, 14.679], [6.211, 5.068, 21.777], [0.717, 2.613, 18.712], [4.002, 4.081, 16.162], [1.589, 6.164, 16.676], [4.458, 3.652, 22.261], [7.779, 6.513, 19.773], [5.066, 1.441, 12.086], [6.211, 10.318, 21.787], [0.958, 5.019, 23.734], [7.957, 10.272, 23.748], [7.961, 5.02, 23.734], [2.709, 5.067, 21.778], [4.234, 6.005, 18.461], [9.13, 8.697, 14.168], [2.827, 5.108, 19.604], [7.956, 2.215, 23.789], [0.93, 8.958, 20.117], [7.956, 7.46, 23.792], [9.766, 4.033, 18.167], [6.208, 6.315, 23.364], [7.931, 7.904, 18.348], [4.457, 2.213, 23.792], [0.959, 8.907, 22.274], [1.992, 4.343, 16.157], [7.987, 2.928, 18.174], [2.71, 2.538, 21.976], [9.709, 7.792, 21.982], [7.959, 8.906, 22.272], [9.708, 10.319, 21.792], [5.342, 5.67, 16.827], [6.208, 7.792, 21.981], [2.708, 10.319, 21.789], [9.708, 6.314, 23.364], [9.707, 1.071, 23.373], [2.708, 6.314, 23.364], [2.565, 8.735, 17.971], [9.58, 5.401, 19.636], [0.959, 2.215, 23.788], [9.883, 10.277, 19.669], [6.208, 1.068, 23.37], [1.106, 6.306, 19.459], [0.793, 7.677, 17.97], [7.135, 3.033, 12.953], [4.343, 9.654, 15.715], [0.933, 3.879, 20.225], [6.533, 0.864, 14.314], [8.062, 3.921, 20.066], [9.708, 2.54, 21.978], [4.463, 10.271, 23.745], [6.35, 4.216, 17.932], [4.46, 5.018, 23.734], [6.66, 7.072, 17.092], [2.41, 3.786, 18.155], [9.399, 1.55, 18.88], [5.935, 10.488, 16.068], [9.71, 5.067, 21.776], [6.207, 2.539, 21.977], [7.958, 3.654, 22.259], [2.709, 7.793, 21.981], [4.449, 3.884, 20.115], [2.819, 9.945, 19.534], [2.709, 1.07, 23.371], [7.948, 9.354, 20.071], [0.959, 7.459, 23.792], [8.702, 4.845, 13.803], [1.043, 4.159, 13.049], [5.506, 1.846, 16.578], [6.293, 5.07, 19.817], [6.657, 9.669, 17.818], [5.166, 2.923, 14.665], [0.91, 8.592, 15.931], [0.28, 7.946, 14.171], [1.187, 2.343, 12.574], [0.165, 3.803, 14.898], [1.006, 2.417, 16.69], [8.556, 5.97, 15.183], [3.044, 8.322, 16.007], [4.296, 6.644, 15.236], [4.878, 2.633, 18.461], [0.195, 6.12, 13.336], [1.282, 0.855, 19.431], [7.239, 1.176, 12.275], [6.353, 4.36, 15.062], [3.692, 1.966, 14.413], [9.501, 6.66, 17.972], [6.665, 1.736, 19.12], [4.211, 0.808, 19.007], [2.586, 4.924, 14.104]]}, "structure_after_r2SCAN": {"cell_angstrom": [10.5, 10.5, 29.0], "elements": "O Si Si O Si Si O O O O O O O O Si Si O Si O O Si O Si O O O O O O O O O Si Si Si Si O Si O O O O O O O O O Si Si Si O O Si O Si Si Si O O Si O Si O O O O O O O O Si O O O O Hf O Hf Hf O O Hf O O Hf O O O O O O O O O Hf O O O O Hf Hf O Hf Hf Hf O O Hf O Hf O O Hf Hf Hf O Hf O Hf Hf O Hf O O O O O O O O O O O O Hf O O Hf O O Hf Hf O O U Mg O Mg O U O U O O O O Mg O Mg O O U O O O O O O", "tags": "001111010100100111101010100001111000001110011111100001000101111000001001212112212111211222221112121212211222212222211212111111122121111222211212111111111111111111111111", "positions_angstrom": [[3.792, 8.636, 7.594], [7.759, 6.128, 5.861], [9.592, 1.053, 9.305], [2.752, 7.741, 13.838], [10.397, 8.776, 8.78], [1.39, 10.222, 10.724], [2.529, 9.743, 5.665], [3.968, 5.263, 9.794], [0.84, 8.974, 7.468], [9.72, 7.369, 8.698], [9.82, 1.981, 7.996], [0.315, 0.647, 5.976], [9.328, 10.004, 8.821], [5.934, 2.507, 5.57], [5.158, 8.145, 8.335], [6.547, 9.045, 10.568], [10.249, 9.206, 17.926], [3.182, 1.109, 9.039], [5.952, 2.553, 10.045], [5.305, 6.587, 7.953], [10.673, 2.442, 15.516], [7.894, 6.068, 7.472], [4.81, 5.361, 11.183], [7.062, 10.428, 5.524], [6.463, -0.006, 9.816], [6.581, 5.103, 5.412], [7.075, 1.338, 7.722], [5.059, 8.904, 5.287], [7.426, 7.683, 5.452], [0.774, 8.831, 10.169], [1.193, 10.24, 12.371], [5.174, 8.378, 9.941], [7.742, 6.301, 10.883], [0.003, 4.905, 6.0], [1.467, 10.311, 6.749], [2.9, 5.617, 5.794], [6.392, 8.9, 7.592], [5.436, 4.038, 5.878], [4.556, 3.907, 11.894], [4.389, 6.427, 12.316], [9.686, 4.038, 12.513], [0.161, 3.307, 5.846], [8.515, 2.015, 5.674], [6.31, 5.582, 10.729], [9.181, 2.537, 16.114], [8.413, 1.602, 10.23], [3.284, 2.364, 10.116], [0.478, 1.199, 12.925], [6.104, 1.329, 8.971], [7.073, 1.446, 6.104], [10.377, 5.223, 7.598], [4.625, 1.343, 8.302], [3.629, 8.592, 5.958], [8.724, 5.4, 9.924], [6.535, 8.962, 5.953], [9.963, 1.967, 6.376], [4.356, 5.309, 8.217], [6.889, 9.614, 12.049], [9.2, 5.596, 5.278], [4.622, 2.509, 11.046], [2.888, 10.389, 10.108], [3.753, 6.426, 13.822], [0.499, 0.953, 10.143], [1.372, 5.433, 5.326], [4.016, 4.548, 5.207], [2.956, 5.472, 7.419], [5.168, 4.098, 7.493], [2.117, 0.875, 7.823], [9.381, 1.0, 12.583], [3.246, 7.139, 5.386], [9.157, 5.873, 8.451], [7.622, 7.842, 10.334], [5.052, 7.493, 23.637], [8.136, 6.302, 12.432], [1.555, 10.307, 23.592], [6.609, 10.466, 19.484], [5.124, 9.091, 20.023], [1.554, 3.687, 22.102], [5.055, 8.939, 22.115], [0.421, 1.157, 14.56], [6.807, 5.102, 21.621], [1.269, 2.652, 18.56], [4.426, 4.252, 15.952], [2.079, 6.292, 16.529], [5.054, 3.686, 22.104], [8.346, 6.566, 19.625], [5.097, 1.39, 12.092], [6.806, 10.352, 21.631], [1.554, 5.053, 23.577], [8.552, 10.307, 23.592], [8.556, 5.054, 23.577], [3.305, 5.101, 21.621], [4.716, 6.058, 18.277], [9.543, 8.779, 14.112], [3.37, 5.126, 19.457], [8.552, 2.249, 23.633], [1.496, 8.992, 19.936], [8.552, 7.494, 23.636], [10.34, 4.111, 18.02], [6.803, 6.349, 23.207], [8.48, 7.962, 18.207], [5.052, 2.247, 23.635], [1.554, 8.941, 22.118], [2.392, 4.456, 16.037], [8.525, 3.008, 18.079], [3.305, 2.572, 21.82], [10.304, 7.826, 21.826], [8.554, 8.94, 22.116], [10.303, 10.353, 21.636], [5.848, 5.742, 16.683], [6.803, 7.826, 21.824], [3.304, 10.353, 21.633], [10.303, 6.348, 23.207], [10.302, 1.106, 23.216], [3.304, 6.349, 23.207], [3.122, 8.814, 17.812], [10.16, 5.471, 19.493], [1.554, 2.249, 23.632], [10.45, 10.346, 19.52], [6.804, 1.102, 23.214], [1.666, 6.352, 19.328], [1.34, 7.782, 17.901], [7.225, 3.016, 12.626], [4.855, 9.708, 15.582], [1.536, 3.907, 20.067], [6.831, 1.036, 14.226], [8.632, 3.979, 19.921], [10.303, 2.574, 21.822], [5.058, 10.305, 23.589], [6.868, 4.288, 17.777], [5.055, 5.053, 23.578], [7.15, 7.137, 16.996], [2.928, 3.84, 17.966], [9.949, 1.615, 18.74], [6.387, 10.6, 15.995], [10.305, 5.101, 21.62], [6.802, 2.574, 21.821], [8.553, 3.688, 22.103], [3.305, 7.827, 21.825], [5.016, 3.935, 19.949], [3.399, 9.998, 19.394], [3.304, 1.104, 23.215], [8.519, 9.398, 19.914], [1.554, 7.493, 23.636], [9.057, 5.04, 13.873], [1.336, 4.235, 12.946], [5.823, 1.941, 16.446], [6.869, 5.134, 19.673], [7.197, 9.736, 17.673], [5.455, 2.99, 14.559], [1.368, 8.714, 15.802], [0.727, 8.156, 14.037], [1.349, 2.408, 12.427], [0.555, 3.922, 14.82], [1.452, 2.462, 16.527], [8.99, 6.196, 15.222], [3.546, 8.39, 15.889], [4.718, 6.74, 15.083], [5.43, 2.675, 18.367], [0.437, 6.26, 13.266], [1.844, 0.898, 19.277], [7.358, 1.193, 12.138], [6.787, 4.37, 14.898], [3.897, 2.132, 14.42], [10.068, 6.745, 17.851], [7.204, 1.784, 18.946], [4.78, 0.849, 18.874], [2.896, 5.045, 13.987]]}, "run_times": ["melt and quench of 2 cells with the learned potential PET-MAD, 64 runs (168 atoms): 2,465 to 4,937 s each on 4 vCPUs (AMD EPYC, Intel Xeon).", "r²SCAN relaxation, 128 runs (168 atoms): 427 to 2,432 s each on 16 vCPUs (AMD EPYC, Intel Xeon).", "HSE06 single point, 4 runs (168 atoms): 837 to 1,033 s each on 16 vCPUs (AMD EPYC)."]}